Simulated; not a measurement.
{"formula": "C10H8Cl2N2S2Sn", "space_group": "C2/c", "property": "effective masses", "method": {"name": "r²SCAN+rVV10 without spin–orbit coupling or phonons, as the bare bands' conductivity masses, averaged over each edge's carriers at 300 K", "program": "The DFT code and BoltzTraP2 26.3.1", "known_error": "We have no test on crystals of molecules or on bands as narrow as its electrons', whose masses depend strongly on the functional, and whose real carriers often hop as small polarons."}, "notes": ["A carrier's mass is the harmonic mean over directions.", "The distance to the next band is the least at one k-point, among the states within 0.1 eV of the edge.", "Coordinates of k are in the reciprocal axes of the conventional cell.", "The remaining notes are on the crystal's structure and ground state.", "In a crystal of molecules, the gap in r²SCAN+rVV10 was typically 35 to 45% narrower than by G₀W₀ in our tests."], "values": {"electron_mass_mₑ": 4.4, "electron_masses_by_direction_mₑ": {"at 20° from [101]": 1.6, "along b": 32, "at 29° from [10−1]": 33}, "electron_density_of_states_mass_mₑ": 10, "effective_density_of_conduction_states_at_300_K_per_cm3": 8.2e+20, "conduction_bottom_at": "near k = (0.35, 0, −0.65)", "distance_to_the_next_conduction_band_eV": 0.0, "hole_mass_mₑ": 2.7, "hole_masses_by_direction_mₑ": {"along b": 1.6, "at 9° from a": 2.3, "at 9° from the normal to the ab plane": 14}, "hole_density_of_states_mass_mₑ": 2.8, "effective_density_of_valence_states_at_300_K_per_cm3": 1.2e+20, "valence_top_at": "Γ", "distance_to_the_next_valence_band_eV": 0.0}, "structure": {"cell": {"a": 6.236, "b": 12.81, "c": 16.393, "beta": 100.11}, "sites": [["N", "8f", 0.052, 0.0092, 0.1613], ["H", "8f", 0.0612, 0.1983, 0.5217], ["H", "8f", 0.1388, 0.429, 0.8092], ["H", "8f", 0.1505, 0.4226, 0.5052], ["H", "8f", 0.1972, 0.3025, 0.9264], ["Sn", "4e", 0, 0.8803, 0.25], ["C", "8f", 0.0286, 0.1452, 0.4694], ["C", "8f", 0.146, 0.0092, 0.3882], ["C", "8f", 0.1739, 0.1446, 0.0825], ["C", "8f", 0.191, 0.0776, 0.4552], ["C", "8f", 0.2083, 0.0753, 0.148], ["S", "8f", 0.1745, 0.4182, 0.1409], ["Cl", "8f", 0.1919, 0.2457, 0.6806]], "relaxed_in": "r²SCAN+rVV10", "starting_structure": "a measured one from the Crystallography Open Database"}, "ground_state": {"method": "r²SCAN+rVV10", "program": "dft", "energy_above_hull_meV_per_atom": 253, "magnetic_order": "none"}, "notes_on_the_results": {"notes": ["The conduction band comes within 0.02 eV of its bottom at a point near k = (0.29, 0.3, −0.59) too."]}, "run_times": {"this_property": ["r²SCAN+rVV10 single point with band energies, 7 runs (50 atoms, 16 k-points): from 5 s (bands at 1 k-point) to 48 s (bands at 265 k-points) on 16 vCPUs (AMD EPYC), summing to 3.1 min.", "BoltzTraP2, band interpolation and Boltzmann transport (50 atoms, 8 bands, 562 irreducible k-points): 10 s on 4 vCPUs (Intel Xeon).", "Together these used 51 vCPU-minutes."]}}